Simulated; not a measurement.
{"formula": "Na6HfF12", "space_group": "P-1", "property": "magnetic ground state among collinear orders", "method": {"name": "r²SCAN", "program": "dft", "known_error": "On insulators without a U in our tests, it told rightly whether a magnet has a net moment or is an antiferromagnet in 124 of 135, missed measured ordered moments by 0.4 μB on average, and gave an order to 9 of 22 that really have none. Its competing phases and elements may have used any of our builds. Put on one zero, their energies agreed within 0.13 meV per atom in nine of ten, but about one magnetic run in fifty ended in another state."}, "notes": ["The moments are spins alone, and a site's is that within a sphere whose radius is about 0.4 of its atom's shortest bond.", "A label such as F3 counts that element's sites, in the structure's order.", "The values with spin–orbit coupling rest on a further run, with no atom moved and the spins started along c. All the others leave it out.", "Where the moments lie on non-metals, the gap in r²SCAN can be far narrower than a hybrid functional's."], "caution": "Some of these results are doubtful; see the notes after them.", "values": {"magnetic_order": "antiferromagnetic", "kind_of_order_is_decided_in_this_method": false, "net_moment_μB_per_formula_unit": 0.0, "site_moments_μB": {"F3": [0.48, -0.48], "F5": [0.08, -0.08], "F6": [0.43, -0.43]}, "with_spin_orbit": {"sizes_of_spin_moments_μB": {"F": {"from": 0.0, "to": 0.48}}}, "without_it_on_the_same_k_points": {"sizes_of_spin_moments_μB": {"F": {"from": 0.0, "to": 0.48}}}, "list_of_orders_from_another_structure_or_filling": [{"order": "parallel spins", "energy_meV_per_magnetic_atom": 0}, {"order": "spins opposed in none of the F–F pairs at 2.36 Å, 1/3 at 2.87 Å, 2/3 at 3.68 Å and 7/9 at 5.75 Å", "energy_meV_per_magnetic_atom": 7.1}, {"order": "spins opposed in none of the F–F pairs at 2.36 Å, 2/3 at 2.87 Å, 2/3 at 3.68 Å and 5/9 at 5.75 Å", "energy_meV_per_magnetic_atom": 14.7}, {"order": "spins opposed in none of the F–F pairs at 2.36 Å, 2/3 at 2.87 Å, 2/3 at 3.68 Å and 4/9 at 5.75 Å", "energy_meV_per_magnetic_atom": 15.7}, {"order": "spins opposed in all of the F–F pairs at 2.36 Å, none at 2.87 Å, none at 3.68 Å and 2/3 at 5.75 Å (0.2 μB on F)", "energy_meV_per_magnetic_atom": 165}]}, "structure": {"cell": {"a": 6.443, "b": 6.508, "c": 6.607, "alpha": 102.79, "beta": 95.38, "gamma": 100.01}, "sites": [["Na", "2i", 0.1586, 0.2868, 0.6123], ["Na", "2i", 0.3135, 0.6086, 0.1233], ["Na", "2i", 0.3859, 0.8284, 0.7016], ["Hf", "1a", 0, 0, 0], ["F", "2i", 0.0383, 0.9276, 0.696], ["F", "2i", 0.0692, 0.3041, 0.9771], ["F", "2i", 0.1253, 0.5526, 0.4337], ["F", "2i", 0.3034, 0.9782, 0.0659], ["F", "2i", 0.4162, 0.5396, 0.8023], ["F", "2i", 0.4649, 0.143, 0.5878]], "relaxed_in": "r²SCAN", "starting_structure": "a calculated one from the Alexandria database"}, "ground_state": {"method": "r²SCAN", "program": "dft", "energy_above_hull_meV_per_atom": 58}, "notes_on_the_results": {"notes": ["By their coarse meshes of k-points, the list's energies can be several meV off.", "The runs in the list of orders had another structure, spin state or filling of the orbitals than the ground state, so their energies don't measure the coupling of its spins.", "The crystal's relaxation began in space group R-3 with 19 atoms in the primitive cell, and didn't keep that symmetry.", "The magnetic order is undecided, since the lowest states are too close to rank with confidence. One of them has a net moment of 2.0 μB per formula unit, and the values are for another. Spins are parallel out to 3.94 Å, and opposed in all of the F3–F6 pairs at 3.97 Å and in all at 4.59 Å. The spins form alternating (1 −1 1) layers, 4.1 Å apart.", "This is the lowest state found from 12 collinear starts. The list's distances and energies, per magnetic atom, are from rougher runs with fewer k-points, on the structure to which parallel spins first relaxed. The order that ends lowest has none at 2.36 Å, none at 2.87 Å, all at 3.68 Å and all at 5.75 Å opposed. With the two compared states relaxed and with the full k-points, this state lies within 0.1 meV per magnetic atom of parallel spins. The list leaves out further states, from +24 up. The atoms that count as magnetic here are 1/3 of the F.", "This order ends lower than any in the list, after a relaxation that strains the crystal by up to 5.2% and shifts atoms by up to 0.25 Å.", "Parallel spins gain 79 meV per magnetic atom when they are relaxed from this order's own structure. The comparison of the orders is with that state."]}}